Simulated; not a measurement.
{"formula": "Li7N2Cl", "space_group": "R-3m", "property": "refractive index and optical absorption", "method": {"name": "r²SCAN by independent particles, moved to HSE06's gap, without excitons, local fields, phonons or spin–orbit coupling", "program": "dft", "known_error": "In our tests on 54 crystals with direct gaps over 1.2 eV, it missed the refractive index measured below the gap by 3% on average, while Abbe numbers were about a quarter too high, and absorption near the edge was often only half the measured."}, "notes": ["The onsets share the error of HSE06's gap. In our tests on 150 semiconductors to which it gave 1 to 4 eV, HSE06 missed the measured gap by 0.3 eV on average, and was up to about 1 eV too narrow in ionic ones.", "The remaining notes are on the crystal's structure and ground state.", "The gap in r²SCAN is typically 20 to 30% too narrow, by our tests."], "values": {"refractive_index_at_long_wavelengths": 2.01, "electronic_permittivity": 4.02, "refractive_index_at_589_nm": 2.15, "refractive_index_at_589_nm_by_polarisation": {"across c": 2.14, "along c": 2.16}, "birefringence_at_long_wavelengths": 0.05, "birefringence_at_589_nm": 0.018, "abbe_number": null, "onset_of_direct_absorption_at_1_per_μm_eV": 2.71, "onset_above_band_gap_eV": 0.23, "onset_of_direct_absorption_at_10_per_μm_eV": 3.26, "direct_absorption_at_589_nm_per_μm": 0, "efficiency_of_an_ideal_solar_cell_0.5_μm_thick_by_direct_absorption_percent": 7.6}, "structure": {"cell": {"a": 3.615, "c": 31.325}, "sites": [["Li", "3a", 0, 0, 0], ["Li", "6c", 0, 0, 0.1224], ["Li", "6c", 0, 0, 0.2778], ["Li", "6c", 0, 0, 0.4], ["N", "6c", 0, 0, 0.0615], ["Cl", "3b", 0, 0, 0.5]], "relaxed_in": "r²SCAN", "starting_structure": "a calculated one from the Alexandria database"}, "ground_state": {"method": "r²SCAN", "program": "dft", "energy_above_hull_meV_per_atom": 1, "magnetic_order": "none"}, "notes_on_the_results": {"notes": ["Every transition is moved up by 0.54 eV, which makes the least direct gap 2.59 eV, as in HSE06. The band gap in HSE06 is 2.49 eV, and without phonons nothing is absorbed between the two.", "The transition across r²SCAN's least direct gap, at Γ, is forbidden or nearly so: its Kane energy 2|p|²/m is under 0.01 eV. The first transition at that point whose mean Kane energy is 1 eV or more lies 0.10 eV higher.", "Some polarisation reaches 1 per μm at 2.70 eV, and at 3.32 eV all of them do, a spread of 0.62 eV. By axis, it is first reached at 2.70 eV across c and 3.32 eV along c.", "Up to 10 eV, the mean ε₂, smoothed by 0.1 eV, has peaks of 5.6 at 4.7 eV, 3.0 at 6.2 eV and 4.0 at 9.0 eV.", "The mean index rises by 0.1532 from 656 to 486 nm, for an Abbe number of 7.5, which doesn't count, since the crystal absorbs at or near those wavelengths.", "Sunlight (AM1.5G) offers 6.3 mA/cm² above the band gap of 2.49 eV, of which a film 500 nm thick on a mirror, with no reflection at its front, absorbs 3.8 by direct transitions. With only the radiative loss of a perfect absorber with that gap, a film's efficiency would be 7.6%."]}, "run_times": {"this_property": ["HSE06 single point with band energies (10 atoms, 100 k-points, bands at 3 k-points): 13 s on 16 vCPUs (Intel Xeon).", "r²SCAN single point with independent-particle optics (10 atoms, 169 k-points, 47 bands, k·p interpolation between the k-points): 16 s on 4 vCPUs (Intel Xeon).", "r²SCAN single point with independent-particle optics (10 atoms, 169 k-points, 1 k-point for the optics, 15 empty bands): 6 s on 4 vCPUs (Intel Xeon).", "Together these used 4.9 vCPU-minutes."]}}